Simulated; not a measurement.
{"formula": "PbTe", "space_group": "P6_3/mmc", "property": "refractive index and optical absorption", "method": {"name": "r²SCAN+rVV10 by independent particles, moved to HSE06's gap, without excitons, local fields, phonons or spin–orbit coupling", "program": "dft", "known_error": "In our test on PbTe, whose gap spin–orbit coupling nearly closes, this method falsely made it a solar cell of 28% efficiency."}, "notes": ["If p, d or f levels of Pb and Te form a band edge, spin–orbit coupling mixes them, which can brighten a weak or forbidden transition, though not one that parity forbids, and can shrink the spread between polarisations.", "The onsets share the error of HSE06's gap. In our tests on 56 compounds of Tl, Pb or Bi, HSE06 without spin–orbit coupling missed the measured gap by 0.5 eV on average, and was usually too wide.", "The remaining notes are on the crystal's structure and ground state.", "Without spin–orbit coupling, the gap in r²SCAN+rVV10 of a compound of Pb, Bi or Po can be far wider than the real one, as it is in PbTe and Bi₂Te₃.", "With spin–orbit coupling a gap in r²SCAN+rVV10 is usually too narrow, so it needn't be nearer the real one than the gap without."], "caution": "Some of these results are doubtful; see the notes after them.", "values": {"refractive_index_at_long_wavelengths": 4.76, "electronic_permittivity": 22.6, "refractive_index_at_589_nm": 5.95, "refractive_index_at_589_nm_by_polarisation": {"across c": 5.95, "along c": 6.44}, "birefringence_at_long_wavelengths": 1.573, "birefringence_at_589_nm": 0.493, "abbe_number": null, "onset_of_direct_absorption_at_1_per_μm_eV": 0.86, "onset_above_band_gap_eV": 0.32, "onset_of_direct_absorption_at_10_per_μm_eV": 1.36, "direct_absorption_at_589_nm_per_μm": 88, "efficiency_of_an_ideal_solar_cell_0.5_μm_thick_by_direct_absorption_percent": 13.3}, "measured": ["Measured on PbTe (Fm-3m): electronic permittivity 32.8.", "Measured on PbTe (Fm-3m): electronic permittivity 33 (approximate value).", "Measured on PbTe (cubic, Fm-3m): electronic permittivity 33.", "Measured on PbTe (Fm-3m): refractive index 5.67 (n_infinity, electronic long-wavelength limit).", "Measured on PbTe (Fm-3m): refractive index 5.5 (infrared).", "Measured on PbTe (Fm-3m): refractive index 5.48 (at 18520 nm).", "Measured on PbTe (Fm-3m): refractive index 5.63 (long-wavelength electronic limit).", "Measured on PbTe (Fm-3m): refractive index 5.5 (at 10600 nm, 298 K).", "Measured on PbTe (rock salt, Fm-3m): refractive index 5.7 (300 K).", "Measured on PbTe (Fm-3m): refractive index 5.76 (at 8266 nm).", "Measured on PbTe (Fm-3m): refractive index 5.7 (infrared)."], "structure": {"cell": {"a": 4.421, "c": 8.128}, "sites": [["Pb", "2c", "1/3", "2/3", 0.25], ["Te", "2a", 0, 0, 0]], "relaxed_in": "r²SCAN+rVV10", "starting_structure": "a calculated one from the Alexandria database"}, "ground_state": {"method": "r²SCAN+rVV10", "program": "dft", "energy_above_hull_meV_per_atom": 110, "magnetic_order": "none"}, "notes_on_the_results": {"notes": ["Spin–orbit coupling takes much of HSE06's gap, so this spectrum, which lacks it, may be far from the real one.", "Every transition is moved up by 0.18 eV, which makes the least direct gap 0.82 eV, as in HSE06. The band gap in HSE06 is 0.55 eV, and without phonons nothing is absorbed between the two.", "The transition across r²SCAN+rVV10's least direct gap, at M, is weak: its Kane energy 2|p|²/m is 0.38 eV, as a mean over polarisations (0.57 across c and 0.00 along c). The first transition at that point whose mean Kane energy is 1 eV or more lies 0.04 eV higher.", "Some polarisation reaches 1 per μm at 0.85 eV, and at 1.08 eV all of them do, a spread of 0.23 eV. By axis, it is first reached at 1.08 eV across c and 0.85 eV along c.", "Up to 8 eV, the mean ε₂, smoothed by 0.1 eV, has a peak of 47 at 2.1 eV.", "Light of 589 nm lies above the direct gap, so the index there is the real part of a complex one, which we haven't tested and which can change fast with the wavelength. The mean index doesn't rise from 656 nm to 486, where it is 6.65 and 3.92, so it has no Abbe number.", "Sunlight (AM1.5G) offers 65.1 mA/cm² above the band gap of 0.55 eV, of which a film 500 nm thick on a mirror, with no reflection at its front, absorbs 52.3 by direct transitions. With only the radiative loss of a perfect absorber with that gap, a film's efficiency would be 13.3%.", "Spin–orbit coupling, which is left out, leaves little or no band gap, and may move the onsets too. A solar cell's efficiency could be far from this one.", "The remaining notes are on the crystal's structure and ground state.", "The crystal lies 110 meV per atom above another structure of this formula, a measured one (COD 9011358) in space group Fm-3m.", "Spin–orbit coupling takes the ground state's density of states at the Fermi level from 0.00 to 0.11 per eV per atom."]}, "run_times": {"this_property": ["HSE06 single point with band energies (4 atoms, 144 k-points, bands at 3 k-points): 17 s on 16 vCPUs (AMD EPYC).", "r²SCAN+rVV10 single point with independent-particle optics (4 atoms, 320 k-points, 55 bands, k·p interpolation between the k-points): 21 s on 4 vCPUs (AMD EPYC).", "r²SCAN+rVV10 single point with independent-particle optics (4 atoms, 320 k-points, 1 k-point for the optics, 8 empty bands): 8 s on 4 vCPUs (AMD EPYC).", "Together these used 6.5 vCPU-minutes."]}}